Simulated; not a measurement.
{"material": "amorphous Ge₄₆In₁₆Se₃₈", "nominal_atomic_percent": {"Ge": 46.0, "In": 16.0, "Se": 38.0}, "how_its_cells_were_made": "A learned potential (a NEP) cooled 6 melts of about 100 atoms (starting temperature 1200 K) at 0.7 K/ps, under 0.3 GPa, and another, PET-MAD, annealed them. VASP, in r²SCAN+rVV10 without spin, then relaxed each glass's atoms and volume at 0 K. The melts were cooled under a load, which was chosen to bring six trial glasses near their measured densities. So fast a quench leaves more disorder than a real glass has, and the composition may really crystallise or unmix.", "cell": "Number 2 of 6. One cell's values scatter about the glass's.", "atoms_in_the_cell": {"Ge": 46, "In": 16, "Se": 38}, "structure": {"method": "A learned potential's quench, last relaxed in r²SCAN+rVV10 by our DFT code.", "cubic_cell_side_angstrom": 13.716, "positions_angstrom": {"Ge": [[5.39, 10.59, 8.46], [13.08, 6.44, 2.36], [1.23, 8.09, 12.9], [5.11, 4.99, 1.92], [2.27, 3.37, 13.47], [4.64, 7.45, 10.72], [11.98, 2.46, 1.83], [2.86, 9.25, 11.09], [12.26, 10.19, 3.83], [4.01, 3.37, 3.51], [6.77, 13.69, 6.21], [0.8, 13.44, 2.96], [3.4, 12.27, 5.57], [1.12, 8.7, 6.12], [6.22, 7.61, 12.67], [5.29, 1.22, 7.92], [12.06, 6.42, 4.63], [8.04, 7.15, 8.93], [9.56, 7.96, 10.81], [1.66, 10.99, 6.86], [12.41, 8.63, 5.7], [12.2, 2.56, 9.39], [4.08, 4.34, 5.83], [11.01, 1.18, 5.15], [5.66, 11.45, 6.13], [5.33, 7.57, 1.37], [8.88, 5.85, 1.32], [13.2, 8.45, 0.95], [11.98, 1.0, 13.49], [11.71, 4.45, 7.84], [4.9, 1.15, 2.82], [10.91, 9.83, 9.8], [13.11, 2.44, 5.5], [0.26, 2.12, 3.25], [3.19, 13.03, 3.26], [1.72, 5.99, 2.59], [9.2, 0.14, 6.75], [4.44, 9.43, 2.97], [10.68, 9.63, 7.3], [7.69, 13.65, 10.88], [10.88, 8.77, 0.27], [13.27, 4.81, 6.01], [0.44, 13.63, 0.56], [9.16, 0.15, 12.97], [1.94, 3.58, 2.31], [2.91, 10.72, 8.98]], "In": [[13.11, 13.45, 10.67], [9.61, 5.84, 5.37], [3.64, 13.2, 11.76], [11.63, 11.17, 13.17], [8.49, 12.0, 2.8], [11.24, 6.25, 12.3], [2.65, 7.88, 4.15], [12.34, 12.74, 4.36], [5.99, 1.43, 0.34], [13.66, 7.42, 9.5], [6.79, 4.68, 9.19], [8.48, 3.37, 11.11], [1.84, 4.7, 7.36], [0.86, 1.14, 7.25], [7.16, 6.28, 4.3], [6.69, 11.23, 10.67]], "Se": [[7.24, 12.66, 0.27], [2.69, 0.8, 0.07], [5.53, 1.24, 11.33], [3.85, 11.33, 1.69], [10.37, 9.3, 2.63], [7.28, 4.24, 2.54], [7.77, 5.8, 12.76], [8.98, 1.0, 9.03], [8.77, 8.15, 6.82], [9.31, 11.44, 6.41], [6.97, 0.72, 3.96], [8.45, 2.47, 13.64], [10.05, 2.38, 3.27], [3.35, 0.92, 6.26], [5.73, 8.16, 8.63], [13.44, 12.39, 7.12], [11.2, 3.61, 11.42], [9.51, 3.93, 7.09], [4.75, 3.91, 13.51], [0.54, 11.69, 12.87], [13.26, 9.87, 10.12], [11.19, 12.92, 1.38], [1.12, 2.91, 9.31], [2.76, 6.72, 0.44], [6.41, 10.05, 4.32], [6.13, 3.42, 6.85], [11.37, 6.68, 8.7], [4.84, 6.62, 5.51], [2.06, 7.39, 8.01], [7.62, 7.85, 2.17], [0.29, 6.15, 11.71], [7.9, 9.35, 12.16], [4.27, 5.2, 10.09], [4.46, 10.72, 12.27], [2.42, 12.99, 9.54], [10.44, 11.93, 10.86], [12.27, 4.73, 0.86], [0.56, 9.91, 2.52]]}}, "density": {"method": "The volume that VASP's r²SCAN+rVV10 gave after the learned potential's quench.", "known_error": "It was about 4% under the measured density in 32 chalcogenide glasses and films.", "g_per_cm3": 5.26}, "thermal_conductivity": {"method": "Calculated by the harmonic theory of Allen and Feldman, in r²SCAN+rVV10 without spin, by our plane-wave PAW DFT code. That relaxed the cell's atoms again at its volume, to 0.003 eV/Å, and found its force constants by perturbation theory, at 300 eV and Γ. They were interpolated to 4×4×4 wavevectors. The long-ranged forces of the Born charges are left out in this cell, where the filled and empty levels at that k-point, which may be a defect's, lie within 0.5 eV, and the levels there are smeared by 0.05 eV. A mode's diffusivity sums its couplings to the others by the heat flux, and we gave that sum's delta function a Gaussian's standard deviation of 0.43 meV, which is four spacings of the lower half of the modes. The modes have Bose–Einstein statistics, and the structure is frozen at every temperature. Anharmonicity, the long free paths of sound waves, any electrons' heat and a film's interfaces are left out.", "known_error": "It usually reads low, and it failed its check on changes. For about 35 chalcogenide glasses and films at room temperature, it gave a median of about 0.75 of the measured value, and 0.6 to 1.15 for eight in ten. Most bulk selenides read about 0.7, as did Ge₂Sb₂Te₅, the best-measured film, while one laboratory's films and two Te-rich glasses mostly read high. It followed the changes among bulk Ge–Ga–Se glasses, but among like tellurides it did worse than assuming none. Other temperatures are unchecked, and many such glasses soften or crystallise below 600 K.", "at_300_k_w_per_m_k": 0.221, "along_x_y_and_z_at_300_k_w_per_m_k": [0.214, 0.225, 0.225], "by_temperature_w_per_m_k": {"100 K": 0.192, "150 K": 0.209, "200 K": 0.216, "250 K": 0.219, "300 K": 0.221, "400 K": 0.223, "500 K": 0.224, "600 K": 0.225}}, "run_times": ["r²SCAN+rVV10 relaxation, perturbation theory and Allen–Feldman sums in our DFT code (100 atoms): 646 s on 16 vCPUs (AMD EPYC)."]}